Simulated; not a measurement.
{"formula": "Cu3NbO4", "space_group": "I-42m", "property": "relaxed structure and formation energy", "method": {"name": "r²SCAN", "program": "dft", "known_error": "On oxides and halides in our tests, it missed measured formation enthalpies by 0.07 eV per atom and volumes by 1% on average. Its competing phases and elements may have used any of our builds. Put on one zero, their energies agreed within 0.13 meV per atom in nine of ten, but about one magnetic run in fifty ended in another state."}, "notes": ["A learned potential took the relaxation's first steps, and DFT finished it. No distortion of lower symmetry was looked for, except any that an order of spins or orbitals brings, so the crystal may be unstable against one.", "The hull is built from a list of measured and predicted phases of these elements, in the same method. Most of those were relaxed by a learned potential and then loosely by DFT, which in a few left the potential's cell as it was.", "In our tests the cohesive energies of 22 transition metals missed by 0.4 eV per atom on average, and a compound carries its elements' errors in proportion.", "A label such as Cu1 counts that element's sites, in the structure's order.", "The formation energy is relative to fcc Cu, bcc Nb and O₂ molecules.", "Our list of phases has no other structure of this formula, so none was compared.", "r²SCAN binds monovalent Cu in oxides too weakly against divalent Cu and the metal, by about 0.1 eV for each Cu atom in our test against measurement. So it makes Cu₂O unstable against CuO and Cu, though the real one is stable.", "r²SCAN puts Cu's and Ag's filled d levels too high, so such a compound's gap is typically 0.8 to 1.5 eV too narrow, and can close."], "caution": "Some of these results are doubtful; see the notes after them.", "values": {"formation_energy_eV_per_atom": -1.347, "energy_above_hull_meV_per_atom": 206, "cohesive_energy_eV_per_atom": 5.03, "band_gap_eV": 0.0, "states_at_fermi_level_per_eV_per_atom": 0.04, "unenhanced_sommerfeld_coefficient_mJ_per_K2_per_mol_of_atoms": 0.09, "density_g_per_cm3": 5.84, "volume_Å3_per_atom": 12.35, "magnetic_order": "none", "dimensions_of_bonding": 3, "is_polar": false, "nearest_neighbours_Å": {"Nb–O": 1.89, "Cu–O": 2.04}, "neighbours": {"Cu1": "4 O at 2.05 Å [CuO₄ tetrahedron, angles 106 to 116°]", "Cu2": "4 O at 2.04 Å [CuO₄ tetrahedron]", "Nb": "4 O at 1.89 Å [NbO₄ tetrahedron]", "O": "1 Nb at 1.89 Å and 3 Cu (2 at 2.04 and 1 at 2.05 Å)"}, "shortest_distances_of_other_pairs_Å": {"Cu–Cu": 3.26, "Cu–Nb": 3.26}, "lowest_mixture_of_other_formulas": [{"formula": "Nb2O5", "space_group": "C2/c", "share_of_atoms": 0.438, "formation_energy_eV_per_atom": -2.889, "structure_is_from": "the Materials Project"}, {"formula": "CuO", "space_group": "C2/c", "share_of_atoms": 0.375, "formation_energy_eV_per_atom": -0.771, "structure_is_from": "the Materials Project"}, {"formula": "Cu", "share_of_atoms": 0.188}], "energy_above_that_mixture_meV_per_atom": 206}, "structure": {"cell": {"a": 4.65, "c": 9.142}, "sites": [["Cu", "2a", 0, 0, 0], ["Cu", "4d", 0, 0.5, 0.25], ["Nb", "2b", 0, 0, 0.5], ["O", "8i", 0.2347, 0.2347, 0.3816]], "relaxed_in": "r²SCAN", "before_relaxation": {"source": "a calculated one from the Open Quantum Materials Database", "space_group": "I-42m", "cell": {"a": 4.65, "c": 9.129}, "sites": [["Cu", "2a", 0, 0, 0], ["Cu", "4d", 0, 0.5, 0.25], ["Nb", "2b", 0, 0, 0.5], ["O", "8i", 0.2368, 0.2368, 0.3806]]}}, "notes_on_the_results": {"notes": ["The states at the Fermi level are averaged over about 0.1 eV. Its bands overlap so little that this average may be what gives it most of them, so they and the Sommerfeld coefficient are only rough.", "Through its 4 O, each Cu shares corners with 8 Cu (Cu–O–Cu 106 to 107°) and 4 Nb. Through its 4 O, Nb shares corners with 12 Cu.", "No lower state came from starting with parallel or opposed spins.", "Any gap is under 0.05 eV, as the valence and conduction bands touch or nearly do."]}, "run_times": {"relaxation_and_ground_state": ["The learned potential PET-MAD, first guess at the structure, which DFT may not use (8 atoms): 15 s on 4 vCPUs (AMD EPYC).", "r²SCAN single point, 10 runs: from 5 s (8 atoms, 5×5×5 k-mesh, spin-polarised) to 16 s (16 atoms, 100 k-points, spin-polarised, light settings) on 4 vCPUs, summing to 94 s.", "r²SCAN relaxation (8 atoms, 400 k-points, 5 steps): 28 s on 4 vCPUs (Intel Xeon Platinum 8175M).", "r²SCAN single point with band energies, 3 runs (8 atoms, 432 k-points): from 8 s (bands at 11 k-points) to 39 s (bands at 199 k-points) on 4 vCPUs, summing to 72 s.", "Together these used 14 vCPU-minutes."]}}